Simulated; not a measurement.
{"formula": "TlBr", "space_group": "Pm-3m", "property": "the elastic constants, and the bulk, shear and Young's moduli", "method": {"name": "small strains, starting from the crystal as relaxed in vdW-DF-cx", "program": "VASP 6.6.1", "run_in": "vdW-DF-cx", "as_run": ["VASP strained the relaxed crystal, in vdW-DF-cx."], "in_general": "The cell is strained slightly along each independent direction, its atoms are relaxed, and the elastic constants are read from the stresses, in the ground state's own method and magnetic order. The moduli are Hill's means for a dense polycrystal at 0 K. They say how a perfect crystal gives at first, and nothing of when it yields or breaks. Our DFT code, VASP or ABINIT gives the forces and stresses, and our own scripts fit the constants to them. Outside our DFT code they also relax the atoms, and they correct VASP's stress for its cutoff."}, "notes": ["VASP strained the relaxed crystal, in vdW-DF-cx."], "values": {"bulk_modulus_in_GPa": 26, "shear_modulus_in_GPa": 12, "Young's_modulus_in_GPa": 31}, "structure": {"cell": {"a": 3.93}, "sites": [["Tl", "1a", 0, 0, 0], ["Br", "1b", 0.5, 0.5, 0.5]], "relaxed_in": "vdW-DF-cx", "starting_structure": "a measured one from the Crystallography Open Database"}, "notes_on_the_results": {"notes": ["Elastic constants in GPa (atoms relaxed under strains of about 1%): C₁₁ = 43.4, C₁₂ = 17.8, C₄₄ = 11.6.", "A polycrystal, by Hill's mean: bulk modulus 26.3 GPa, shear modulus 12.0 GPa, Young's modulus 31.3 GPa, Poisson's ratio 0.30."]}, "run_times": {"this_calculation": ["The learned potential PET-OMat, finite-difference Hessian to precondition DFT's relaxation, 2 runs (2 atoms): 1 s each on 4 vCPUs (AMD EPYC).", "VASP, vdW-DF-cx relaxation in a fixed cell for the elastic constants, 2 runs (2 atoms, 500 k-points, 1 step): 24 to 29 s each on 16 vCPUs.", "Together these used 14 vCPU-minutes."]}}